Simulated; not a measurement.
{"formula": "VWSe4", "space_group": "P-6m2", "property": "band gap", "method": {"name": "HSE06, without phonons or spin–orbit coupling", "program": "dft", "known_error": "In our tests on 44 magnetic insulators of 3d metals, HSE06 missed the measured gap, mostly an edge of absorption, by 0.7 eV on average, and was usually too wide."}, "notes": ["The least direct gap is taken within one spin.", "HSE06 can open a false gap in a magnetic chalcogenide, pnictide or intermetallic compound of V, Cr, Fe, Co or Ni that is really a metal, or make a real gap far too wide: in one of our tests three times the measured one.", "HSE06 with spin–orbit coupling isn't set up here for magnets.", "Spin–orbit coupling, which is left out, may change this gap.", "The remaining notes are on the crystal's structure and ground state.", "r²SCAN+rVV10 can give a metal moments that are too large, or that the real one lacks, and can choose the wrong order."], "caution": "The crystal's structure or ground state is in some doubt; see the notes after the results.", "values": {"band_gap_eV": 0.19, "gap_type": "indirect", "valence_top_at": "A", "conduction_bottom_at": "K", "least_direct_gap_eV": 0.35, "least_direct_gap_at": "K", "band_gap_with_spin_orbit_eV": null}, "structure": {"cell": {"a": 3.314, "c": 12.994}, "sites": [["V", "1a", 0, 0, 0], ["W", "1d", "1/3", "2/3", 0.5], ["Se", "2g", 0, 0, 0.3722], ["Se", "2h", "1/3", "2/3", 0.1221]], "relaxed_in": "r²SCAN+rVV10", "starting_structure": "a calculated one, made by putting other elements into a structure from the Materials Project or the Crystallography Open Database and relaxing it with the learned potential PET-OMat"}, "ground_state": {"method": "r²SCAN+rVV10", "program": "dft", "energy_above_hull_meV_per_atom": 4, "band_gap_eV": 0.0, "band_gap_with_spin_orbit_eV": 0.0, "magnetic_order": "ferromagnetic", "kind_of_order_is_decided_in_this_method": false}, "notes_on_the_results": {"notes": ["Both edges belong to the majority spin.", "The remaining notes are on the crystal's structure and ground state.", "The magnetic order is undecided, since the lowest states are too close to rank with confidence.", "The V ions lie on a symmetry axis and, by a rough count from the net moment, may have their d level partly filled, and no run started from a Jahn–Teller distortion that alternates from ion to ion. So r²SCAN+rVV10 could have missed a gap that needs such a distortion, or an order of the orbitals or charges.", "The ground state's bands, in r²SCAN+rVV10, touch or overlap only slightly, and that functional can close a real gap."]}, "run_times": {"this_property": ["HSE06 single point with band energies, 3 runs (6 atoms, 192 k-points, spin-polarised): from 56 s (bands at 5 k-points) to 81 s (bands at 3 k-points) on 16 vCPUs (AMD EPYC), summing to 3.6 min.", "PBEsol+U single point, 2 runs (6 atoms, 50 k-points, spin-polarised): 15 to 20 s each on 4 vCPUs (AMD EPYC).", "PBEsol+U search for the lowest filling of the orbitals (6 atoms, 50 k-points, spin-polarised, light settings): 2.5 min on 4 vCPUs (AMD EPYC).", "Together these used 70 vCPU-minutes."]}}